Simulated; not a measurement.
{"formula": "TiCoPdSn", "space_group": "F-43m", "property": "orbital make-up of the electronic states", "method": {"name": "r²SCAN, with Löwdin's projections of the states", "program": "our DFT code", "known_error": "In our tests on 61 crystals, our DFT code and VASP agreed within 0.05 eV on a centre and 1 point on a share nine times in ten, but another choice of orbitals often changes a share by 10 to 60% of itself, and typically moves a centre by 0.1 eV, or by 0.3 for an early metal's d and 0.7 for a metal's p."}, "notes": ["Our DFT code projects the states on free atoms' orbitals, made orthogonal by Löwdin's method, and our own script averages over energy, so counts and shares are approximate.", "A shell's centre is the mean energy of the middle 80% of its filled states, over all its element's atoms, and its marks are the means around their 10% and 90% points. Its count includes its share of the bonds, so a formally empty shell has one too.", "Energies are from the Fermi level, and states are counted down to −12 eV, or −17 for Ti 3d, Sn 5s and Sn 5p. A shell may have gaps between its marks, so its centre is a mean and needn't be a level. Weight in a distant band can pull a mark far out, and the centre too.", "Densities of states are of both spins, and are converged to about 5%, except beside narrow peaks and in dips. Those at the Fermi level are averaged over about 0.1 eV, so beside a steep edge they take in its tail.", "The rest of the states lies in shells that aren't named, such as most elements' outer s, or in no orbital, as between the atoms. Most metals' empty p shells aren't projected on, so their neighbours' counts and shares take in part of that weight.", "These states are calculated without spin–orbit coupling, which would split Sn 5p.", "The remaining notes are on the crystal's structure and ground state.", "r²SCAN puts the magnetic metals Cr, Fe and Co too low in energy beside many of their compounds, so one that has been made can seem unstable, most of all where that element is among its competing phases.", "r²SCAN can give a metal moments that are too large, or that the real one lacks, and can choose the wrong order."], "caution": "The crystal's structure or ground state is in some doubt; see the notes after the results.", "structure": {"cell": {"a": 6.285}, "sites": [["Ti", "4a", 0, 0, 0], ["Co", "4c", 0.25, 0.25, 0.25], ["Pd", "4d", 0.75, 0.75, 0.75], ["Sn", "4b", 0.5, 0.5, 0.5]], "relaxed_in": "r²SCAN", "starting_structure": "a calculated one from the Alexandria database"}, "values": {"filled_shells": {"Ti 3d": {"electrons_per_atom": 2.9, "centre_eV": -2.45, "lower_mark_eV": -5.5, "upper_mark_eV": -0.5}, "Co 3d": {"electrons_per_atom": 7.8, "centre_eV": -2.81, "lower_mark_eV": -4.5, "upper_mark_eV": -1.5}, "Pd 4d": {"electrons_per_atom": 9.3, "centre_eV": -4.37, "lower_mark_eV": -5.7, "upper_mark_eV": -2.5}, "Sn 5s": {"electrons_per_atom": 1.3, "centre_eV": -9.12, "lower_mark_eV": -10.4, "upper_mark_eV": -4.1}, "Sn 5p": {"electrons_per_atom": 3.2, "centre_eV": -4.3, "lower_mark_eV": -6.5, "upper_mark_eV": -1.5}}, "states_at_the_fermi_level_per_eV_per_atom": 0.49, "mean_states_per_eV_per_atom_in_ranges_from_the_fermi_level": {"−1.5 to 0 eV": 0.47, "−0.3 to 0 eV": 0.39, "0 to 0.3 eV": 0.83, "0 to 1.5 eV": 1.27}, "shares_at_the_fermi_level_percent": {"Ti 3d": 44, "Co 3d": 24, "Pd 4d": 15, "Sn 5p": 7, "Sn 5s": 1, "the rest": 9}, "states_at_the_fermi_level_per_eV_per_atom_of_its_element": {"Ti 3d": 0.87, "Co 3d": 0.47, "Pd 4d": 0.3, "Sn 5s": 0.017, "Sn 5p": 0.14}}, "ground_state": {"method": "r²SCAN", "program": "our DFT code", "energy_above_hull_meV_per_atom": 97, "magnetic_order": "antiferromagnetic"}, "notes_on_the_results": {"notes": ["Within 1.5 eV of the Fermi level the density of states, per eV and atom and averaged over about 0.1 eV, is highest (2.19) at +0.95 eV. It stays above half of that from +0.48 to +1.23 eV. Within 1.5 eV of the Fermi level it is lowest (0.21) at −0.60 eV.", "The remaining notes are on the crystal's structure and ground state.", "In its magnetic order, a distortion shifts atoms by up to 0.01 Å, which is averaged out in the structure that is given."]}, "run_times": {"this_property": ["Our DFT code, r²SCAN single point with density of states (8 atoms, 9×9×9 k-mesh, 17×17×17 k-mesh for the density of states, spin-polarised): 82 s on 16 vCPUs (Intel Xeon)."]}}